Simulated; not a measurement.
{"step": "N2H4* → 2 NH2*", "covered_by": "Cl*, 4 in the cell, or 4.0 a nm²", "face": "Rh(111)", "about": "Part of a network of reactions for the thermal atomic layer deposition of Rh on itself. The slab was cut from the crystal at rev-vdW-DF2's lattice (a = 3.811 Å), and is 6.6 Å thick, with its lowest 50% of atoms held. In rev-vdW-DF2's tests of this slab with Cl, CO and an adatom, a finer k-mesh than the energies' moved an energy of adsorption by up to 0.01 eV (0.6%), a wider cell (where the site was the same) by 0.04 eV (2.1%), and more held layers by 0.06 eV (3.0%), where the percentages are of those energies' mean size. The clean slab has no moment in rev-vdW-DF2, but r²SCAN+rVV10 has a magnetic state that is 3 meV an atom lower, which isn't used.", "method": "Plane-wave PAW DFT in our DFT code. rev-vdW-DF2 made the structures and vibrations, from starts that learned potentials proposed, and r²SCAN+rVV10, optB88-vdW and RPBE are single points on those structures. optB88-vdW is close kin to rev-vdW-DF2, so their agreement shows little. RPBE has no dispersion, so it binds large fragments too weakly, to the slab and to each other. A star marks what is adsorbed. Energies are electronic, with no zero-point energy unless they say so. PET-MAD ran with D3 dispersion. The slab is Rh64, with its lowest 32 atoms held, in a cell of 1.01 nm² by 22.5 Å, with a dipole correction. Its k-mesh is 2×2 shifted for structures and 3×3 shifted for energies, which are extrapolated from a Gaussian smearing of 0.2 eV. Each energy had a search for lower electronic states. rev-vdW-DF2's also tested for a magnet, and the other methods have spin only where it found one. In a bond or a structure the slab's atoms are marked (s) and the layer's (l), and z is from the slab's highest atom under the layer alone. Atoms count as bonded within 1.22 times the sum of their covalent radii plus 0.1 Å, and hollows of different stacking aren't told apart. Wavenumbers are with the slab held still, so by the reduced mass the stretch of a bond to one of its atoms is too low, by up to about half where that atom is much the lighter. The layer is held still too, so the stretch of a heavy atom's bond to one of its light atoms can be several times too low. The layer's copies are spectators, and whatever the equation names is added to them. Every structure has that same count, which stay whole on the slab but are arranged anew, and its energy is taken against the layer alone, as its own search arranged it, which needn't be the lowest way. What is added can squeeze the spectators into the rest of a small cell, which can cost more than on a wide face at this coverage. Only a metal atom that is added, bare or in a complex, may bond to spectators, and not if one of its ligands is their like. Any other bond to one counts as another species, and so as another step. Whether such a layer would form, or last at a process's temperature, isn't tested here. Each reactant and product is at its lowest found, in a cell of its own with the whole layer.", "the_layer_alone_in_rev-vdW-DF2": {"copies_by_their_bonds": {"Cl to 3 Rh": 4}}, "search": "The learned potential PET-MAD began 18 scans and 40 guesses with the bonds half made, tried tops in 64 further arrangements of the spectators, and refined the lowest. DFT tried 3 of its lowest paths, and a lower one may exist. Moves between sites, of the spectators too, are taken to be faster than the step.", "known_errors": ["Against 15 barriers of small molecules on Ru, Rh, Ir and NiAl, derived from measurements (three are those of functionals that match molecular beams, one of them RPBE), the mean absolute error was 0.41 eV (46% of the mean size) in rev-vdW-DF2, 0.50 (55%) in r²SCAN+rVV10, 0.35 (39%) in optB88-vdW and 0.16 (18%) in RPBE. On average rev-vdW-DF2 put the 7 from the gas 0.56 eV (77%) too low, the 5 splittings on the surface 0.29 eV (31%) too low and the 3 recombinations 0.28 eV (22%) too high. In rev-vdW-DF2, 29 differences between them of over 0.2 eV (0.87 on average) were 58% off, and 86% had the right sign. So rev-vdW-DF2 missed our pass mark (0.2 eV and 25%, with differences under 50% off and 85% right in sign). RPBE met it. Trends between faces are barely tested. No measured case had a halogen, a precursor or a large ligand, or was on Mo or a silicide.", "That check is of clean faces. Among spectators only two values were checked, water's binding among O on Ru and CO's barrier to burning among O on Rh (with 0.44 of a layer, against the measured 0.5), and the mean absolute error was 0.18 eV (20% of the mean size) in rev-vdW-DF2, 0.33 (37%) in r²SCAN+rVV10, 0.18 (21%) in optB88-vdW and 0.27 (30%) in RPBE. These are too few for a pass.", "A lower arrangement may exist. A fragment that is no step's reactant has seldom had such a start.", "Of 161 random states and tops on covered faces, a search twice as long from another seed found one lower by over 0.1 eV for 29 (18%), by 1.12 eV at most, and only a higher one for 25. It found one for 1 of the 2 that had none.", "In 14 random cases with no spin in the narrower cells, VASP's r²SCAN+rVV10 gave the saddles' heights over their two ends within 0.008 eV of this program's on average (1.0% of their mean size), and 0.04 eV at worst."], "outcome": "The top is a saddle that was converged on DFT's forces, with a negative curvature along its mode. DFT relaxations from its two sides gave the structures before and after it. Those could stop at 0.05 eV/Å, so either may be a shelf and no true minimum.", "top_above_the_reactants_eV": {"covered": {"rev-vdW-DF2": 0.48, "r²SCAN+rVV10": 0.6, "optB88-vdW": 0.44, "RPBE": 0.48, "range": "0.16 eV, 32% of their mean size (0.16 eV without RPBE)"}, "clean": {"rev-vdW-DF2": 0.39, "r²SCAN+rVV10": 0.49, "optB88-vdW": 0.33, "RPBE": 0.33}}, "top_above_the_free_molecule_eV": {"covered": {"rev-vdW-DF2": -1.15, "r²SCAN+rVV10": -1.29, "optB88-vdW": -1.21, "RPBE": -0.11, "range": "1.18 eV, 126% of their mean size (0.14 eV without RPBE)", "signs": "agree"}, "clean": {"rev-vdW-DF2": -1.17, "r²SCAN+rVV10": -1.28, "optB88-vdW": -1.19, "RPBE": -0.27}}, "top_above_the_products_eV": {"covered": {"rev-vdW-DF2": 1.51, "r²SCAN+rVV10": 1.71, "optB88-vdW": 1.46, "RPBE": 1.39, "range": "0.32 eV, 21% of their mean size (0.25 eV without RPBE)"}, "clean": {"rev-vdW-DF2": 1.69, "r²SCAN+rVV10": 1.92, "optB88-vdW": 1.66, "RPBE": 1.59}}, "reaction_energy_eV": {"covered": {"rev-vdW-DF2": -1.03, "r²SCAN+rVV10": -1.11, "optB88-vdW": -1.02, "RPBE": -0.91, "range": "0.20 eV, 20% of their mean size (0.09 eV without RPBE)", "signs": "agree"}, "clean": {"rev-vdW-DF2": -1.3, "r²SCAN+rVV10": -1.44, "optB88-vdW": -1.33, "RPBE": -1.26}}, "rise_of_the_top_from_the_clean_face_eV": {"rev-vdW-DF2": 0.02, "r²SCAN+rVV10": -0.01, "optB88-vdW": -0.01, "RPBE": 0.16, "range": "0.17 eV, of values near zero (0.03 eV without RPBE)", "signs": "too near zero to tell"}, "rates": {"about": "By transition-state theory, at kT/h over the highest in free energy of the top and the two sides, with no tunnelling, diffusion or count of equivalent paths. Where two fragments meet, a constant is per site, and is to be multiplied by both coverages. The adsorbate's atoms vibrate harmonically on a rigid slab, with imaginary modes and those under 50 cm⁻¹ raised to that, which understates the entropy of what is loosely bound. They leave out the layer's own vibrations and the entropy of its arrangements.", "°C": [200, 300, 400], "forward": {"rev-vdW-DF2_zero_point_change_to_the_top_eV": -0.14, "rev-vdW-DF2_prefactor_over_the_top_at_300_°C_per_s": "9.2e+12", "log10_rate_constant_per_s": {"rev-vdW-DF2": [9.3, 10.0, 10.5], "r²SCAN+rVV10": [8.0, 9.0, 9.6], "optB88-vdW": [9.7, 10.4, 10.8], "RPBE": [9.3, 10.0, 10.5], "range": [1.7, 1.4, 1.2], "range_without_RPBE": [1.7, 1.4, 1.2]}}, "backward": {"rev-vdW-DF2_zero_point_change_to_the_top_eV": -0.06, "rev-vdW-DF2_prefactor_over_the_top_at_300_°C_per_s": "1.5e+13", "log10_rate_constant_per_s": {"rev-vdW-DF2": [-2.3, 0.4, 2.4], "r²SCAN+rVV10": [-4.5, -1.3, 0.9], "optB88-vdW": [-1.8, 0.9, 2.8], "RPBE": [-1.1, 1.4, 3.2], "range": [3.4, 2.7, 2.3], "range_without_RPBE": [2.7, 2.2, 1.9]}}, "from_the_gas": {"about": "Of an ideal gas that is trapped at every collision, and then either leaves or takes this step, on 15 sites a nm². It assumes a free way to where the path begins, which may be a ready hole in the layer, so the real chance may be orders of magnitude lower.", "collisions_per_site_and_s_at_10_Pa": [14000.0, 13000.0, 12000.0], "log10_chance_per_collision_if_the_way_in_is_free": {"rev-vdW-DF2": [0.0, 0.0, 0.0], "r²SCAN+rVV10": [0.0, 0.0, 0.0], "optB88-vdW": [0.0, 0.0, 0.0], "RPBE": [-2.8, -3.0, -3.1], "range": [2.8, 3.0, 3.1], "range_without_RPBE": [0.0, 0.0, 0.0]}}}, "in_rev-vdW-DF2": {"apart": {"N2H4*": "N to 1 Rh (×2)", "NH2*": "N to 2 Rh"}, "along_the_path": {"before": {"eV_against_the_top_on_the_structures_mesh": -0.48, "parting_N1–N4_Å": 1.48, "bonded": "N to 1 Rh (×2)"}, "top": {"eV_against_the_top_on_the_structures_mesh": 0.0, "parting_N1–N4_Å": 2.15, "bonded": "N to 1 Rh (×2)"}, "after": {"eV_against_the_top_on_the_structures_mesh": -0.87, "parting_N1–N4_Å": 3.89, "bonded": "N to 1 Rh; N to 2 Rh"}}, "at_the_top": {"bonds_to_the_slab_Å": {"N1–Rh(s)": [1.95], "N4–Rh(s)": [1.95]}, "own_bonds_Å": {"N1–H2": 1.02, "N1–H3": 1.02, "N4–H5": 1.03, "N4–H6": 1.02}, "bader_charge_e": -0.11, "bader_charges_e": {"N1": -0.81, "H2": 0.38, "H3": 0.38, "N4": -0.82, "H5": 0.39, "H6": 0.38}, "work_function_eV": {"the_layer_alone": 5.21, "with_it": 4.51}, "wavenumbers_cm-1": "146i 176 193 215 480 490 510 548 611 702 713 727 1426 1444 3321 3325 3448 3451", "to_the_nearest_spectators_Å": ["H3–Cl(l) 2.53", "H5–Cl(l) 2.53", "N1–Cl(l) 3.40"], "structure_Å": "N1 0.00 0.00 2.03; H2 -0.71 -0.52 2.55; H3 0.82 0.21 2.61; N4 -0.95 1.93 2.02; H5 -1.77 1.74 2.60; H6 -0.23 2.46 2.53; Rh(s) 0.17 -0.22 0.10; Rh(s) -1.12 2.09 0.08; Cl(l) 2.95 1.36 1.89; Cl(l) -3.86 0.47 1.94; Cl(l) 0.21 -3.39 1.87"}}, "doubts": ["The barrier to getting through the layer from the gas has no estimate here, and may be what limits this step."], "run_times": ["a search for a fragment's layers with the learned potential PET-MAD (80 atoms): 1,320 s on 16 vCPUs (AMD EPYC).", "anneals by molecular dynamics, and relaxations with a learned potential, and not DFT (68 atoms): 90 s on one shared H100.", "relaxations with a learned potential, and not DFT (68 atoms): 1 s on one shared H100.", "rev-vdW-DF2 relaxation of a slab in our DFT code, 4 runs (68 atoms): 31 to 46 s each on 16 vCPUs (AMD EPYC).", "rev-vdW-DF2 single point on a slab in our DFT code, with a search for lower electronic states, 3 runs (68 to 74 atoms): 21 to 294 s each on 16 vCPUs (AMD EPYC).", "a search for a fragment's poses with the learned potential PET-MAD (70 atoms): 148 s on 16 vCPUs (AMD EPYC).", "a search for a step's saddles with the learned potential PET-MAD, 2 runs (70 to 74 atoms): 1,165 to 1,558 s each on 16 vCPUs (AMD EPYC, Intel Xeon).", "a search for a fragment's poses among spectators with the learned potential PET-MAD (74 atoms): 308 s on 16 vCPUs (Intel Xeon).", "rev-vdW-DF2 search for a saddle and its ends in our DFT code, with the learned potential PET-MAD choosing the steps (74 atoms): 1,779 s on 16 vCPUs (AMD EPYC).", "r²SCAN+rVV10 single point on a slab in our DFT code, with a search for lower electronic states, 2 runs (68 to 74 atoms): 103 to 405 s each on 16 vCPUs (AMD EPYC).", "optB88-vdW single point on a slab in our DFT code, with a search for lower electronic states, 2 runs (68 to 74 atoms): 36 to 163 s each on 16 vCPUs (AMD EPYC, Intel Xeon).", "RPBE single point on a slab in our DFT code, with a search for lower electronic states, 2 runs (68 to 74 atoms): 30 to 37 s each on 16 vCPUs (AMD EPYC).", "rev-vdW-DF2 force constants of an adsorbate by finite differences in our DFT code (74 atoms): 1,378 s on 16 vCPUs (Intel Xeon)."]}